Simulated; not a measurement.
{"material": "amorphous Ge₄₃Si₁₇Se₄₀", "family": "infrared chalcogenide glasses", "design": {"base": "Ge", "second": "Si", "second_percent": 17, "third": "Se", "third_percent": 40, "fourth": null, "fourth_percent": 0}, "nominal_atomic_percent": {"Ge": 43.0, "Se": 40.0, "Si": 17.0}, "method": "One cell of this glass, which learned potentials quenched from the melt and DFT then relaxed. One cell's values scatter about the glass's. The melts were cooled under a load, which was chosen to bring six trial glasses near their measured densities. So fast a quench leaves more disorder than a real glass has, and the composition may really crystallise or unmix. VASP then calculated the cells in r²SCAN+rVV10 at one k-point, without spin. A cell counts as relaxed if no force is over 0.15 eV/Å. A learned potential proposes how the ions follow a strain or a field, and directions in which it slides are pinned. That can leave one cell's modulus a fifth too high. The moduli are Voigt's averages, an upper bound. Neighbours are counted within 0.4 Å of the sum of their covalent radii but not across four-membered rings, and their means are over the atoms. The mean bond length averages each kind of bond's median. The formation energy is from the elements' crystals and molecules, whose runs had their own cutoff and k-meshes, with no correction. The electrons' responses are plain r²SCAN's. The spectrum is of independent electrons on a finer mesh, with the empty bands raised by HSE06's shift. Tauc's line is fitted where α is 100,000 to 400,000 per cm. The index is at 1550 nm, from that spectrum alone. The index leaves out the defects' absorption, below the Tauc gap or under 0.25 eV in r²SCAN. A nearly gapless cell's index can be a fifth from the others'.", "check_against_measurements": {"summary": "Against measurements on chalcogenide films and glasses, this method's mean error, and its root-mean-square error in a change, were: density 3% low and 4% (32 cases, and 1 with no value); Young's modulus 14% low and 20% (32 cases); index 7% high and 11% (18 cases); dielectric constant κ 4% high and 24% (8 cases, and 2 with no value); Tauc gap 22% low and 29% (27 cases). Over amorphous materials of all sorts, they were 1% high and 2% for 50 bond lengths, and 1% high and 13% for 53 coordination numbers. Between like materials the Tauc gap did no better than predicting no change. There were too few cases to judge dielectric constant κ. No formation energy or thermal conductivity was compared.", "properties": {"density": {"bar": "met", "least_change_taken_as_resolved": "10%"}, "Young's modulus": {"bar": "missed, with an error in a change of 20%, against a bar of 13% and 44% for predicting no change", "least_change_taken_as_resolved": "22%"}, "refractive index": {"bar": "missed, with an error in a change of 11%, against a bar of 3.5% and 22% for predicting no change", "least_change_taken_as_resolved": "13%"}, "mean bond length": {"bar": "missed, with an error in a change of 2.7% among films, against a bar of 2% and 22% for predicting no change", "least_change_taken_as_resolved": "4%"}, "mean coordination number": {"bar": "missed, with an error in a change of 13% (15% among films), against a bar of 10% and 69% for predicting no change", "least_change_taken_as_resolved": "17%"}}, "failed": {"Tauc gap, between like materials": "an error in a change of 29%, against a bar of 9% and 24% for predicting no change"}}, "atoms_in_the_cell": {"Ge": 43, "Se": 40, "Si": 17}, "density_g_per_cm3": 4.39, "youngs_modulus_gpa": 46.981, "mean_coordination": 3.2, "mean_bond_length_angstrom": 2.42, "formation_energy_ev_per_atom": -0.096, "bulk_modulus_gpa": 33.037, "shear_modulus_gpa": 18.599, "failures": [], "structure_from_the_learned_potential": {"cubic_cell_side_angstrom": 13.722, "positions_angstrom": {"Ge": [[10.703, 6.326, 7.503], [13.132, 4.243, 12.056], [1.953, 8.39, 2.403], [0.117, 11.172, 2.653], [2.022, 7.234, 9.941], [7.154, 3.248, 0.135], [9.454, 13.194, 6.192], [8.363, 5.375, 13.057], [13.578, 5.303, 0.581], [5.722, 9.522, 9.139], [13.006, 9.531, 9.284], [0.738, 12.204, 10.822], [1.544, 1.509, 13.327], [12.058, 13.647, 6.481], [2.986, 5.162, 10.926], [6.782, 10.97, 10.767], [1.772, 6.738, 0.552], [1.522, 3.14, 11.365], [12.016, 7.599, 3.502], [3.426, 9.252, 10.021], [3.918, 11.708, 13.555], [0.724, 8.747, 5.99], [4.774, 3.883, 0.793], [1.272, 8.81, 13.026], [13.563, 13.672, 2.96], [1.656, 12.655, 13.094], [1.019, 2.065, 9.218], [13.421, 1.896, 1.286], [4.28, 10.994, 2.221], [3.736, 5.702, 13.239], [12.901, 5.517, 8.28], [3.616, 9.519, 12.469], [9.844, 6.028, 10.935], [4.803, 1.493, 9.492], [6.608, 11.922, 2.622], [0.159, 10.836, 0.277], [13.709, 7.95, 11.078], [5.078, 7.748, 13.58], [10.09, 4.835, 1.077], [11.442, 10.729, 13.381], [6.692, 10.669, 7.158], [8.399, 11.579, 4.389], [1.172, 6.939, 7.709]], "Se": [[8.502, 6.724, 4.062], [12.165, 11.223, 10.907], [3.594, 1.735, 0.814], [1.763, 10.789, 9.089], [0.516, 7.019, 4.246], [8.874, 9.944, 11.374], [4.815, 4.65, 9.437], [10.154, 10.827, 2.877], [11.829, 0.88, 4.235], [0.928, 3.336, 5.643], [9.292, 4.892, 8.813], [10.382, 8.542, 8.392], [7.492, 9.526, 5.288], [12.485, 10.114, 6.039], [4.123, 12.991, 10.365], [8.953, 11.503, 7.95], [7.831, 11.631, 0.572], [11.316, 2.662, 11.966], [6.297, 0.519, 2.258], [13.331, 0.235, 9.683], [4.457, 1.986, 4.819], [4.565, 8.551, 2.236], [7.701, 3.002, 3.537], [11.143, 8.152, 13.384], [7.459, 7.59, 13.684], [5.46, 12.572, 6.506], [11.431, 2.142, 7.564], [10.088, 0.667, 1.262], [4.596, 5.126, 2.891], [1.955, 13.62, 4.205], [6.487, 2.592, 11.552], [6.821, 7.439, 9.285], [0.552, 3.854, 2.327], [6.244, 4.947, 6.315], [2.71, 10.037, 5.499], [3.132, 6.554, 6.37], [8.103, 1.393, 6.773], [9.11, 0.049, 10.948], [10.993, 4.221, 4.616], [2.787, 1.081, 7.849]], "Si": [[7.223, 0.569, 12.184], [4.164, 4.759, 7.254], [2.262, 11.404, 3.689], [7.733, 12.731, 9.468], [3.043, 2.861, 6.397], [9.197, 4.701, 3.269], [11.129, 2.606, 0.521], [10.554, 6.418, 5.056], [8.879, 8.076, 10.096], [5.745, 3.85, 4.373], [13.387, 3.244, 7.598], [5.598, 12.566, 12.079], [11.707, 6.624, 1.277], [12.07, 9.982, 3.776], [7.908, 0.265, 0.656], [6.477, 0.345, 7.986], [12.353, 6.003, 10.656]]}}, "structure_relaxed_by_dft": {"cubic_cell_side_angstrom": 13.674, "positions_angstrom": {"Ge": [[10.629, 6.361, 7.47], [13.098, 4.23, 11.984], [1.94, 8.238, 2.392], [0.141, 11.1, 2.632], [2.047, 7.222, 9.921], [7.17, 3.264, 0.063], [9.329, 13.208, 6.109], [8.373, 5.404, 13.009], [13.547, 5.259, 0.536], [5.716, 9.486, 9.153], [12.965, 9.616, 9.216], [0.714, 12.186, 10.806], [1.57, 1.505, 13.256], [11.942, 13.606, 6.435], [2.995, 5.155, 10.889], [6.796, 10.978, 10.715], [1.815, 6.644, 0.512], [1.546, 3.131, 11.302], [11.957, 7.521, 3.494], [3.423, 9.254, 10.024], [3.913, 11.683, 13.541], [0.721, 8.683, 5.979], [4.777, 3.843, 0.789], [1.268, 8.765, 12.976], [13.589, 13.605, 2.928], [1.647, 12.617, 13.059], [0.995, 2.059, 9.164], [13.392, 1.862, 1.25], [4.245, 10.906, 2.225], [3.819, 5.693, 13.138], [12.828, 5.535, 8.255], [3.615, 9.503, 12.444], [9.823, 6.033, 10.92], [4.666, 1.581, 9.478], [6.577, 11.784, 2.619], [0.158, 10.787, 0.267], [13.674, 7.986, 10.99], [5.132, 7.758, 13.486], [10.083, 4.774, 1.067], [11.373, 10.701, 13.39], [6.647, 10.597, 7.158], [8.327, 11.469, 4.404], [1.182, 6.926, 7.696]], "Se": [[8.46, 6.757, 3.914], [12.082, 11.254, 10.938], [3.629, 1.684, 0.775], [1.772, 10.802, 9.066], [0.488, 6.901, 4.285], [8.84, 9.91, 11.393], [4.848, 4.707, 9.42], [10.168, 10.883, 2.893], [11.99, 1.021, 4.242], [0.921, 3.374, 5.642], [9.283, 4.859, 8.81], [10.269, 8.567, 8.325], [7.439, 9.399, 5.313], [12.431, 10.047, 6.011], [4.112, 12.959, 10.346], [8.901, 11.533, 7.902], [7.795, 11.511, 0.545], [11.286, 2.624, 11.89], [6.347, 0.45, 2.309], [13.235, 0.242, 9.653], [4.442, 1.999, 4.812], [4.574, 8.459, 2.179], [7.599, 3.005, 3.406], [11.018, 8.112, 13.394], [7.491, 7.596, 0.164], [5.376, 12.508, 6.545], [11.364, 2.137, 7.538], [10.145, 0.547, 1.135], [4.513, 5.109, 2.87], [2.091, 13.529, 4.073], [6.471, 2.585, 11.456], [6.778, 7.38, 9.421], [0.518, 3.827, 2.343], [6.263, 4.96, 6.275], [2.745, 9.922, 5.503], [3.192, 6.556, 6.376], [7.954, 1.436, 6.69], [9.074, 0.08, 10.915], [10.8, 4.164, 4.691], [2.706, 1.025, 7.77]], "Si": [[7.193, 0.577, 12.171], [4.195, 4.736, 7.246], [2.277, 11.288, 3.695], [7.671, 12.769, 9.417], [3.031, 2.859, 6.396], [9.112, 4.681, 3.225], [11.115, 2.551, 0.495], [10.44, 6.392, 5.046], [8.862, 8.067, 10.094], [5.703, 3.871, 4.352], [13.318, 3.253, 7.575], [5.581, 12.522, 12.052], [11.692, 6.566, 1.264], [12.038, 9.901, 3.747], [7.922, 0.207, 0.661], [6.369, 0.409, 7.976], [12.309, 6.03, 10.634]]}}, "run_times": ["melt and quench on a learned NEP in LAMMPS, and an anneal on PET-MAD-S 1.6, 6 runs (100 atoms): 981 to 1,047 s each on 4 vCPUs (AMD EPYC).", "r²SCAN+rVV10 relaxation in VASP, 6 runs (100 atoms): 324 to 1,221 s each on 16 vCPUs (AMD EPYC, Intel Xeon).", "r²SCAN response to a field in VASP, 4 runs (100 atoms): 2,103 to 3,889 s each on 16 vCPUs (AMD EPYC).", "r²SCAN+rVV10 force constants in VASP, 4 runs (100 atoms): 490 to 509 s each on 16 vCPUs (AMD EPYC).", "r²SCAN+rVV10 elastic constants in VASP, 6 runs (100 atoms): 585 to 813 s each on 16 vCPUs (AMD EPYC, Intel Xeon).", "HSE06 levels in VASP, 4 runs (100 atoms): 112 to 203 s each on 16 vCPUs (AMD EPYC).", "r²SCAN optical spectrum in VASP, 4 runs (100 atoms): 280 to 716 s each on 16 vCPUs (AMD EPYC, Intel Xeon)."]}